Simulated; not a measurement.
{"material": "amorphous SiO₂/largely crystalline HfO₂ with an oxide layer of 50% Gd and 50% Sm, at 3.6×10¹⁴ cations/cm²", "family": "thinner and thicker dipole layers between amorphous silica and largely crystalline hafnia", "design": {"dopant": "Sm", "codopant": "Gd", "share": 50, "cations": 4}, "added_cations_1e14_per_cm2": {"Gd": 1.81, "Sm": 1.81}, "method": "Learned potentials made this structure. NEP89 quenched the two films, and PET-MAD relaxed them, and then, with every mass set to 25 u, melted the middle of the stack at 5000 K, held it at 3200 K for 4.5 ps, cooled it to 1400 K in 9 ps and then to 100 K, and relaxed it. r²SCAN in VASP at 420 eV (PAW, Γ point, dipole correction) then relaxed it for up to 12 steps, towards 0.12 eV/Å. Atoms tagged 0 stayed where the potentials put them, and those tagged 2 moved as one body. A threshold shift is the vacuum step of a blank, which is the same stack with a layer of HfO₂, less this stack's. The learned potential is poor for open 4f shells, so it melted Y in place of Gd, and only the DFT relaxation tells the two apart. There Gd is trivalent, with its 4f electrons held in the core, so their levels are left out of the gap. The learned potential is poor for open 4f shells, so it melted Y in place of Sm, and only the DFT relaxation tells the two apart. There Sm is trivalent, with its 4f electrons held in the core, so their levels are left out of the gap. Our DFT code has no PAW file of Eu, Gd or Yb with 4f in the core, so VASP calculated these cells. The undoped ones are our DFT code's. The blank's layer has as many cations as this one. What HSE06 adds to the blank is taken from a blank with eight. No cell was tested for whether bonds still join the silica to the hafnia.", "check_against_measurements": "At this dose the method failed its check. With La, Al and Y, mean shifts from the blank were 0.165 V off, where predicting no shift gives 0.166, though the three came out in the measured order. From the stack with no layer, which wasn't the check's zero, they were 0.05 V off. The measured values were interpolated or scaled from other doses, and the other elements and quantities are unchecked at this one. Measured with Gd alone, in other stacks: about −0.35 V from a cap of unknown dose, though +0.11 V without the gate's silicon overlayer (Caraveo-Frescas et al., Applied Physics Letters, 2012). No measured shift was compared for Sm.", "limits": "There is no silicon channel, gate metal or fixed charge, and the layer was put at the interface by hand. The potentials have no explicit long-range electrostatics. PET-MAD's energies favour large dipoles more than r²SCAN's do, so it probably exaggerates differences between layers. The slab's free faces can set its gap. The melt's height is fixed by an assumed volume for each oxide, which the added thickness mostly repeats.", "note": "This is one small glass. Its step scatters from glass to glass by 0.6 to 1.2 V, depending on the layer, so only the mean of many is a prediction. A state's shares are of its weight inside VASP's PAW spheres, and another division would give other shares.", "caution": "Some of these results are doubtful; see the notes after them.", "zero_of_the_shifts": "The blank only adds HfO₂ to HfO₂, which should shift nothing, yet its vacuum step lies 0.21 ± 0.05 V from that of the stack with no layer, for an unknown cause. So the zero of these shifts is unsure by about that much, and those from the blank were mostly more negative than the measured ones.", "threshold_shift_of_all_cells_V": {"mean": -0.301, "standard_error": 0.076, "cells": 128, "mean_from_the_stack_with_no_layer": -0.088}, "r2SCAN": {"vacuum_step_hafnia_less_silica_eV": -1.995, "slab_gap_eV": 3.869, "highest_filled_state_shares": {"O": 0.97, "Si": 0.01, "Hf": 0.0, "Sm": 0.0, "Gd": 0.02}, "lowest_empty_state_shares": {"O": 0.15, "Si": 0.0, "Hf": 0.84, "Sm": 0.0, "Gd": 0.01}, "threshold_shift_V": 1.336, "largest_force_left_eV_per_angstrom": 0.101, "dopants": {"Gd": {"effective_coordination_number": 4.17, "oxygen_bond_angstrom": 2.231, "share_of_its_oxygens_on_Si": 0.8, "share_of_its_oxygens_on_Hf": 0.3}, "Sm": {"effective_coordination_number": 4.85, "oxygen_bond_angstrom": 2.324, "share_of_its_oxygens_on_Si": 0.78, "share_of_its_oxygens_on_Hf": 0.33}}, "Si_O_Si_bridges": 41, "oxygens_on_one_Si": 14, "O_O_bonds": 0}, "structure_from_the_learned_potentials": {"cell_angstrom": [10.5, 10.5, 28.0], "elements": "O O Si O O Si O O O O Si Si O Si O O Si Si Si O Si O O O Si Si O O O O Si Si O O O O Si O O O O O Si O Si Si O Si O O O O Si O O O O O O O O Si O Si Si Si O O Si O O O O O Hf O O O O O O Hf Hf Hf Hf O Hf Hf O O O O O O O Hf O Hf O O O O O O Hf O Hf Hf O O Hf O Hf O O O O O Hf Hf Hf O O Hf O O O Hf O O O Hf Hf O O Hf O O O O Hf Hf O O O Sm O Gd O O O Sm Gd O", "tags": "1001110011011110011100101001010001101000000101000011000101100111111101012112212121111221111122222121122112221122212211111111222211122122121122221111111111", "positions_angstrom": [[10.451, 4.036, 11.602], [4.109, 6.675, 7.404], [1.584, 4.051, 7.927], [1.825, 5.831, 11.856], [6.344, 6.196, 11.233], [1.51, 4.318, 11.199], [2.352, 7.379, 5.65], [8.678, 5.124, 7.544], [3.956, 1.612, 10.416], [8.76, 3.606, 9.626], [1.629, 8.667, 6.371], [7.297, 7.297, 11.869], [3.897, 5.913, 10.34], [1.43, 9.035, 9.471], [5.614, 4.603, 13.33], [1.655, 8.47, 7.997], [7.398, 9.168, 8.46], [2.915, 6.858, 11.219], [9.121, 8.995, 10.807], [5.221, 2.875, 15.292], [3.836, 0.393, 6.228], [2.869, 3.189, 7.459], [3.45, 4.844, 14.795], [0.127, 3.354, 7.762], [4.997, 4.424, 14.818], [7.943, 5.652, 6.18], [7.91, 9.407, 5.36], [10.402, 9.185, 9.893], [6.96, 10.434, 7.54], [2.054, 7.896, 10.386], [5.672, 6.67, 7.823], [6.789, 10.482, 5.919], [5.194, 10.15, 5.678], [2.102, 10.484, 9.57], [3.866, 7.811, 12.138], [5.534, 3.272, 6.585], [1.213, 1.028, 15.171], [0.074, 8.82, 5.883], [6.182, 8.06, 8.519], [6.534, 6.389, 6.492], [7.602, 4.289, 5.307], [2.514, 9.981, 5.976], [3.943, 3.288, 6.229], [4.477, 9.568, 10.092], [9.007, 8.393, 6.086], [4.771, 9.08, 11.641], [3.984, 0.674, 7.834], [2.973, 6.073, 6.398], [8.116, 2.613, 7.21], [3.692, 1.853, 5.475], [7.946, 4.141, 12.13], [1.71, 4.254, 9.585], [9.042, 3.619, 8.058], [3.614, 4.779, 5.575], [7.008, 1.477, 5.274], [2.323, 3.415, 12.252], [8.846, 6.849, 5.533], [8.823, 1.789, 11.479], [6.166, 2.153, 12.699], [8.65, 8.45, 7.684], [5.913, 5.393, 8.791], [3.681, 0.403, 9.446], [8.985, 9.658, 12.231], [9.039, 3.326, 11.204], [6.403, 3.679, 12.277], [5.394, 5.318, 10.306], [8.595, 7.453, 10.887], [5.562, 3.826, 10.873], [7.038, 2.917, 6.044], [7.896, 9.761, 9.881], [1.665, 5.462, 7.149], [4.806, 10.343, 12.605], [0.508, 6.011, 22.719], [6.812, 5.888, 18.55], [2.726, 4.243, 18.585], [8.148, 7.752, 20.71], [5.428, 0.757, 20.906], [2.41, 1.362, 14.193], [8.193, 2.5, 22.665], [1.488, 9.602, 18.574], [0.503, 2.511, 22.724], [5.347, 9.484, 17.527], [2.591, 7.78, 18.576], [0.168, 5.967, 17.219], [5.208, 6.184, 17.365], [0.501, 9.513, 22.726], [6.9, 4.251, 22.292], [7.964, 7.775, 18.558], [9.281, 9.406, 18.929], [4.057, 0.592, 17.087], [4.016, 9.505, 19.093], [4.046, 6.11, 19.082], [8.148, 4.249, 20.707], [8.192, 9.497, 22.671], [5.427, 4.256, 20.902], [1.65, 7.762, 22.297], [0.178, 0.759, 20.908], [2.658, 0.803, 18.58], [2.898, 7.768, 20.71], [1.493, 2.557, 18.839], [9.441, 0.778, 17.196], [8.148, 0.748, 20.712], [5.427, 7.76, 20.904], [9.195, 4.272, 17.069], [5.217, 2.272, 17.173], [0.176, 7.761, 20.91], [4.312, 2.507, 21.191], [6.899, 7.752, 22.295], [6.555, 0.597, 17.014], [6.822, 2.688, 18.362], [1.648, 0.761, 22.3], [8.197, 5.996, 22.665], [9.564, 2.506, 21.194], [6.555, 7.843, 16.962], [5.751, 2.505, 22.719], [2.944, 9.513, 22.67], [6.775, 9.477, 18.942], [9.275, 2.525, 19.069], [8.03, 4.259, 18.673], [0.056, 9.404, 17.087], [0.06, 2.58, 17.329], [1.553, 1.13, 16.829], [1.385, 4.247, 16.9], [7.964, 0.741, 18.532], [2.899, 4.259, 20.706], [2.949, 6.012, 22.66], [2.946, 2.514, 22.668], [9.566, 6.005, 21.193], [6.073, 5.397, 15.671], [10.35, 5.724, 15.18], [1.233, 7.696, 16.997], [9.562, 9.508, 21.197], [6.897, 0.752, 22.297], [4.052, 2.399, 19.008], [5.755, 6.005, 22.716], [4.316, 6.008, 21.188], [9.342, 6.07, 18.999], [0.178, 4.256, 20.908], [1.582, 5.956, 18.766], [9.188, 7.688, 16.861], [1.653, 4.259, 22.295], [4.311, 9.509, 21.195], [5.75, 9.504, 22.723], [2.898, 0.766, 20.713], [4.344, 4.273, 17.35], [3.864, 1.817, 12.563], [0.496, 10.068, 15.239], [8.19, 6.352, 15.198], [6.364, 8.654, 11.739], [0.249, 2.4, 15.193], [4.014, 7.836, 17.105], [1.423, 4.238, 14.408], [7.267, 0.414, 11.924], [7.685, 7.067, 13.39]]}, "structure_after_r2SCAN": {"cell_angstrom": [10.5, 10.5, 28.0], "elements": "O O Si O O Si O O O O Si Si O Si O O Si Si Si O Si O O O Si Si O O O O Si Si O O O O Si O O O O O Si O Si Si O Si O O O O Si O O O O O O O O Si O Si Si Si O O Si O O O O O Hf O O O O O O Hf Hf Hf Hf O Hf Hf O O O O O O O Hf O Hf O O O O O O Hf O Hf Hf O O Hf O Hf O O O O O Hf Hf Hf O O Hf O O O Hf O O O Hf Hf O O Hf O O O O Hf Hf O O O Sm O Gd O O O Sm Gd O", "tags": "1001110011011110011100101001010001101000000101000011000101100111111101012112212121111221111122222121122112221122212211111111222211122122121122221111111111", "positions_angstrom": [[10.446, 4.068, 11.601], [4.109, 6.675, 7.404], [1.584, 4.051, 7.927], [1.831, 5.83, 11.868], [6.369, 6.166, 11.248], [1.499, 4.333, 11.181], [2.352, 7.379, 5.65], [8.678, 5.124, 7.544], [4.028, 1.596, 10.412], [8.75, 3.616, 9.626], [1.629, 8.667, 6.371], [7.323, 7.273, 11.867], [3.919, 5.859, 10.38], [1.46, 9.015, 9.476], [5.633, 4.608, 13.364], [1.655, 8.47, 7.997], [7.398, 9.168, 8.46], [2.94, 6.836, 11.222], [9.146, 8.968, 10.805], [5.263, 2.94, 15.369], [3.836, 0.393, 6.228], [2.869, 3.189, 7.459], [3.468, 4.875, 14.818], [0.127, 3.354, 7.762], [5.017, 4.473, 14.855], [7.943, 5.652, 6.18], [7.91, 9.407, 5.36], [10.439, 9.162, 9.92], [6.96, 10.434, 7.54], [2.097, 7.854, 10.357], [5.672, 6.67, 7.823], [6.789, 10.482, 5.919], [5.194, 10.15, 5.678], [2.152, 10.455, 9.607], [3.884, 7.8, 12.132], [5.534, 3.272, 6.585], [1.173, 1.045, 15.237], [0.074, 8.82, 5.883], [6.182, 8.06, 8.519], [6.534, 6.389, 6.492], [7.602, 4.289, 5.307], [2.514, 9.981, 5.976], [3.943, 3.288, 6.229], [4.53, 9.56, 10.098], [9.007, 8.393, 6.086], [4.802, 9.062, 11.643], [3.984, 0.674, 7.834], [2.973, 6.073, 6.398], [8.116, 2.613, 7.21], [3.692, 1.853, 5.475], [7.98, 4.154, 12.154], [1.707, 4.268, 9.578], [9.042, 3.619, 8.058], [3.614, 4.779, 5.575], [7.008, 1.477, 5.274], [2.298, 3.414, 12.226], [8.846, 6.849, 5.533], [8.87, 1.799, 11.472], [6.246, 2.17, 12.78], [8.65, 8.45, 7.684], [5.913, 5.393, 8.791], [3.723, 0.389, 9.445], [9.021, 9.625, 12.235], [9.048, 3.343, 11.194], [6.445, 3.689, 12.319], [5.425, 5.289, 10.313], [8.616, 7.427, 10.879], [5.605, 3.802, 10.909], [7.038, 2.917, 6.044], [7.921, 9.738, 9.884], [1.665, 5.462, 7.149], [4.826, 10.307, 12.634], [0.527, 6.082, 22.752], [6.85, 5.949, 18.574], [2.742, 4.309, 18.625], [8.168, 7.823, 20.744], [5.447, 0.827, 20.939], [2.379, 1.401, 14.281], [8.212, 2.571, 22.698], [1.53, 9.663, 18.657], [0.522, 2.582, 22.758], [5.372, 9.556, 17.572], [2.624, 7.849, 18.623], [0.2, 6.046, 17.276], [5.233, 6.252, 17.422], [0.52, 9.584, 22.759], [6.92, 4.322, 22.325], [7.991, 7.853, 18.61], [9.308, 9.483, 18.997], [4.075, 0.674, 17.152], [4.054, 9.577, 19.138], [4.077, 6.179, 19.127], [8.168, 4.32, 20.74], [8.212, 9.568, 22.704], [5.447, 4.327, 20.935], [1.67, 7.833, 22.33], [0.197, 0.83, 20.942], [2.684, 0.862, 18.629], [2.918, 7.838, 20.743], [1.531, 2.61, 18.871], [9.439, 0.846, 17.272], [8.168, 0.819, 20.746], [5.447, 7.83, 20.937], [9.237, 4.335, 17.128], [5.239, 2.342, 17.245], [0.195, 7.832, 20.943], [4.332, 2.578, 21.225], [6.918, 7.823, 22.328], [6.564, 0.676, 17.093], [6.857, 2.779, 18.395], [1.668, 0.832, 22.333], [8.217, 6.067, 22.699], [9.583, 2.577, 21.227], [6.586, 7.904, 17.019], [5.771, 2.576, 22.752], [2.963, 9.584, 22.703], [6.803, 9.543, 18.977], [9.303, 2.604, 19.118], [8.068, 4.334, 18.718], [0.094, 9.493, 17.174], [0.08, 2.646, 17.388], [1.517, 1.111, 16.905], [1.393, 4.308, 16.971], [7.974, 0.82, 18.583], [2.918, 4.33, 20.739], [2.968, 6.082, 22.694], [2.965, 2.585, 22.701], [9.585, 6.076, 21.226], [6.046, 5.482, 15.708], [10.355, 5.828, 15.262], [1.257, 7.779, 17.074], [9.581, 9.579, 21.23], [6.916, 0.822, 22.33], [4.078, 2.472, 19.058], [5.774, 6.076, 22.749], [4.335, 6.079, 21.221], [9.37, 6.133, 19.051], [0.197, 4.327, 20.941], [1.622, 6.026, 18.806], [9.226, 7.787, 16.951], [1.672, 4.33, 22.328], [4.33, 9.58, 21.228], [5.77, 9.575, 22.756], [2.918, 0.836, 20.746], [4.357, 4.344, 17.406], [3.9, 1.845, 12.611], [0.429, 10.1, 15.291], [8.186, 6.453, 15.272], [6.39, 8.627, 11.744], [0.217, 2.421, 15.287], [4.048, 7.901, 17.172], [1.394, 4.286, 14.372], [7.306, 0.412, 11.945], [7.717, 7.057, 13.391]]}, "notes_on_the_results": {"known_limit": "Where our DFT code holds a lanthanide's 4f shell in the core, it uses pslibrary's PAW files with an added f projector. That projector was set by agreement with VASP, so a repeat in VASP isn't wholly independent. "}, "run_times": ["melt and quench of 2 cells with the learned potential PET-MAD, 64 runs (154 atoms): 2,703 to 4,880 s each on 4 vCPUs (AMD EPYC).", "r²SCAN relaxation in VASP, 128 runs (154 atoms): 825 to 3,685 s each on 16 vCPUs (AMD EPYC, Intel Xeon).", "HSE06 single point in VASP, 4 runs (154 atoms): 1,452 to 1,565 s each on 16 vCPUs (AMD EPYC)."]}